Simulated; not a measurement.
{"formula": "Y3BiO3", "space_group": "C2/m", "property": "band gap under pressure", "method": {"name": "r²SCAN, from cells of slightly less and more volume with the shape and atoms relaxed, at 0 K", "program": "dft", "known_error": "In our tests of r²SCAN on nine mostly stiff crystals without moments, the gap's dE/d ln V was on average 1.0 eV from the measured one and its dE/dP 7 meV per GPa, though a soft crystal's error per GPa can be many times that."}, "notes": ["The slopes leave out spin–orbit coupling, which can change them."], "caution": "Some of these results are doubtful; see the notes after them.", "values": {"gap_slope_with_pressure_meV_per_GPa": 15.7, "gap_slope_with_log_volume_eV": -1.6, "least_direct_gap_slope_with_log_volume_eV": null, "hydrostatic_bulk_modulus_GPa": 102}, "structure": {"cell": {"a": 13.114, "b": 3.897, "c": 11.737, "beta": 118.43}, "sites": [["Y", "4i", 0.1221, 0, 0.4403], ["Y", "4i", 0.1291, 0, 0.9038], ["Y", "4i", 0.3459, 0, 0.795], ["Bi", "4i", 0.3815, 0, 0.3197], ["O", "4i", 0.0623, 0, 0.1911], ["O", "4i", 0.3108, 0, 0.5922], ["O", "4i", 0.3374, 0, 0.9857]], "relaxed_in": "r²SCAN", "starting_structure": "a guess, made by putting other elements into another crystal's structure, and relaxing or resizing it with learned potentials"}, "ground_state": {"method": "r²SCAN", "program": "dft", "energy_above_hull_meV_per_atom": 36, "band_gap_eV": 0.48, "band_gap_with_spin_orbit_eV": 0.47, "magnetic_order": "none"}, "notes_on_the_results": {"notes": ["With 2% less and more volume (steps of 0.02 in ln V), and the shape and atoms relaxed, the pressure changes by +2.12 and −1.96 GPa, which is a bulk modulus of 102 GPa. Each 1% of volume changes a by 0.38%, b by 0.20% and c by 0.41%, and the angles too.", "The r²SCAN gap changes by +33 meV when squeezed and by −31 meV when stretched, so dE/d ln V is −1.60 eV and dE/dP is 15.7 meV per GPa.", "The least direct gap changes by +46 meV when squeezed and by −62 meV when stretched. Those make no single slope. The squeezed side alone gives a dE/d ln V of −2.30 eV and the stretched side −3.11, and neither counts as a result.", "The remaining notes are on the crystal's structure and ground state.", "In r²SCAN, a gap as narrow as this crystal's is often half the real one, or less."]}, "run_times": {"this_property": ["r²SCAN relaxation in a fixed cell, 7 runs (14 atoms, 160 k-points): from 14 s (3 steps) to 25 s (5 steps) on 16 vCPUs (AMD EPYC), summing to 2.0 min.", "r²SCAN single point with band energies, 3 runs (14 atoms, 108 k-points, bands at 39 k-points): 6 to 11 s each on 16 vCPUs, summing to 28 s.", "Together these used 40 vCPU-minutes."]}}